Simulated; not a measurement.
{"formula": "Mg16FeAl12", "space_group": "R3m", "property": "magnetic ground state among collinear orders", "method": {"name": "r²SCAN", "program": "dft", "known_error": "On metals of V to Ni other than oxides and halides in our tests, it told rightly whether a magnet has a net moment or is an antiferromagnet in 82 of 96, made strong magnets' net moments 14% too large on average, and gave moments to 13 of 22 that have no magnetic order. Its competing phases and elements may have used any of our builds. Put on one zero, their energies agreed within 0.13 meV per atom in nine of ten, but about one magnetic run in fifty ended in another state."}, "notes": ["The moments are spins alone, and a site's is that within a sphere whose radius is about 0.4 of its atom's shortest bond.", "Moments that are too large can reverse the polarisation's sign, as they do in iron.", "r²SCAN puts the magnetic metals Cr, Fe and Co too low in energy beside many of their compounds, so one that has been made can seem unstable, most of all where that element is among its competing phases.", "In our tests r²SCAN made most magnetic metals' net moments too large, a few by over half. A weak moment can be several times too large, and even a large one may not be real."], "caution": "Some of these results are doubtful; see the notes after them.", "structure": {"cell": {"a": 14.536, "c": 9.186}, "sites": [["Mg", "3a", 0, 0, 0], ["Mg", "9b", 0.0939, 0.9061, 0.4971], ["Mg", "9b", 0.1176, 0.8824, 0.8944], ["Mg", "9b", 0.1992, 0.8008, 0.1275], ["Mg", "18c", 0.0402, 0.3588, 0.3721], ["Fe", "3a", 0, 0, 0.2846], ["Al", "9b", 0.2061, 0.7939, 0.6151], ["Al", "9b", 0.2703, 0.7297, 0.3852], ["Al", "18c", 0.0003, 0.1812, 0.1936]], "relaxed_in": "r²SCAN", "starting_structure": "a calculated one from the Alexandria database"}, "values": {"magnetic_order": "ferromagnetic", "kind_of_order_is_decided_in_this_method": true, "net_moment_μB_per_formula_unit": 2.55, "magnetisation_T": 0.053, "site_moments_μB": {"Fe": 2.73}, "spin_polarisation_at_fermi_level_percent": -7, "list_of_orders": [{"order": "spins opposed in all of the Fe–Fe pairs at 8.93 Å", "energy_meV_per_magnetic_atom": -6.5}, {"order": "parallel spins", "energy_meV_per_magnetic_atom": 0}, {"order": "spins opposed in 2/3 of the Fe–Fe pairs at 8.93 Å", "energy_meV_per_magnetic_atom": 16.9}, {"order": "spins opposed in 1/6 of the Fe–Fe pairs at 8.93 Å", "energy_meV_per_magnetic_atom": 17.0}]}, "ground_state": {"method": "r²SCAN", "program": "dft", "energy_above_hull_meV_per_atom": 57}, "notes_on_the_results": {"notes": ["By their coarse meshes of k-points, the list's energies can be several meV off.", "The polarisation is averaged over about 0.1 eV, and is negative since it favours the minority spin.", "This is the lowest state found from six collinear starts. The list's distances and energies, per Fe, are from rougher runs with fewer k-points, on the structure relaxed from parallel spins. With the full k-points, and relaxed only where that promised a gain, the best other state lies 11.2 meV per Fe higher. The list leaves out further states, from +21 up."]}}